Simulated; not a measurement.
{"formula": "Na2FeCl4", "space_group": "Pbam", "property": "effective masses", "method": {"name": "r²SCAN+U without spin–orbit coupling or phonons, as the bare bands' conductivity masses, averaged over each edge's carriers at 300 K", "program": "The DFT code and BoltzTraP2 26.3.1"}, "notes": ["A carrier's mass is the harmonic mean over directions.", "The distance to the next band is the least at one k-point, among the states within 0.1 eV of the edge.", "The moments are held in their order, which a real crystal may have lost at 300 K. Another order, even of nearly the same energy, can halve or double a heavy mass.", "Values are capped at 50 mₑ. A heavier mass is only rough, and the interpolation's noise can make it far too light.", "These masses can depend strongly on the U, and with the same U two codes differed by a quarter in one of our tests. Real carriers in such a crystal may hop as small polarons, which are left out.", "Coordinates of k are in the reciprocal axes of the conventional cell.", "The remaining notes are on the crystal's structure and ground state.", "In our tests on five chlorides and bromides, the gap in r²SCAN with a U was up to 1.5 eV too narrow.", "r²SCAN+U can choose the wrong magnetic order, or give one to a crystal that really has none."], "caution": "Some of these results are doubtful; see the notes after them.", "structure": {"cell": {"a": 6.878, "b": 11.706, "c": 3.827}, "sites": [["Na", "4g", 0.0847, 0.3215, 0], ["Fe", "2b", 0, 0, 0.5], ["Cl", "4g", 0.2357, 0.0459, 0], ["Cl", "4h", 0.1209, 0.805, 0.5]], "relaxed_in": "r²SCAN+U (U = 2.5 eV on Fe)", "starting_structure": "a calculated one from the Materials Project"}, "values": {"electron_mass_mₑ": "over 50", "electron_masses_by_direction_mₑ": {"along c": 26, "along a": "over 50", "along b": "over 50"}, "electron_density_of_states_mass_mₑ": 26, "effective_density_of_conduction_states_at_300_K_per_cm3": 3.3e+21, "conduction_bottom_at": "zone-boundary point k = (0.5, 0, 0.5)", "distance_to_the_next_conduction_band_of_its_spin_eV": 0.0, "hole_mass_mₑ": 18, "hole_masses_by_direction_mₑ": {"along c": 6.9, "along a": 46, "along b": "over 50"}, "hole_density_of_states_mass_mₑ": 16, "effective_density_of_valence_states_at_300_K_per_cm3": 1.6e+21, "valence_top_at": "near k = (0.5, 0.5, 0.3)", "distance_to_the_next_valence_band_of_its_spin_eV": 0.61}, "ground_state": {"method": "r²SCAN+U", "program": "dft", "energy_above_hull_meV_per_atom": 4, "magnetic_order": "antiferromagnetic"}, "notes_on_the_results": {"notes": ["The conduction band comes within 0.02 eV of its bottom at a point near k = (0.5, 0.5, 0.3) too.", "Electrons, whose edge lies at the zone-boundary point k = (0.5, 0, 0.5): 25.6 mₑ along c, 110 along a and 970 along b, with a harmonic mean of 61. Their band comes within 0.02 eV of that edge at a point near k = (0.5, 0.5, 0.3), where the gap counts as direct. Their density-of-states mass, with all bands and valleys, is 26.1 mₑ. At the edge's own wavevector, the next band of its spin lies 0.04 eV higher. Among the states within 0.1 eV of the edge, that vertical distance falls to zero.", "Holes, whose edge lies at a point near k = (0.5, 0.5, 0.3): 6.92 mₑ along c, 46.2 along a and 7700 along b, with a harmonic mean of 18.0. Their density-of-states mass, with all bands and valleys, is 16.0 mₑ. At the edge's own wavevector, the next band of its spin lies 0.75 eV lower. Among the states within 0.1 eV of the edge, that vertical distance falls to about 0.61 eV.", "HSE06 puts a band edge in another valley, so the masses may differ from these."], "on_the_method": {"known_error": "We have no test on magnets or on bands as narrow as its electrons' and holes', whose masses depend strongly on the functional and the U, and whose real carriers often hop as small polarons."}}, "run_times": {"this_property": ["r²SCAN+U single point with band energies, 6 runs (14 atoms, 120 k-points, spin-polarised): from 10 s (bands at 16 k-points) to 44 s (bands at 292 k-points) on 16 vCPUs, summing to 2.6 min.", "BoltzTraP2, band interpolation and Boltzmann transport (14 atoms, 8 bands, 318 irreducible k-points): 5 s on 4 vCPUs (AMD EPYC).", "Together these used 43 vCPU-minutes."]}}